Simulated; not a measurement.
{"formula": "CsSi2BO6", "space_group": "I4_1/acd", "property": "band gap under pressure", "method": {"name": "r²SCAN, from cells of slightly less and more volume with the shape and atoms relaxed, at 0 K", "program": "dft", "known_error": "In our tests of r²SCAN on nine mostly stiff crystals without moments, the gap's dE/d ln V was on average 1.0 eV from the measured one and its dE/dP 7 meV per GPa, though a soft crystal's error per GPa can be many times that."}, "notes": ["The remaining notes are on the crystal's structure and ground state.", "The gap in r²SCAN is typically 20 to 30% too narrow, by our tests."], "structure": {"origin_choice": 2, "cell": {"a": 13.067, "c": 12.917}, "sites": [["Cs", "16f", 0.1234, 0.3734, 0.125], ["Si", "32g", 0.0912, 0.1155, 0.3367], ["B", "16f", 0.3352, 0.5852, 0.125], ["O", "32g", 0.0313, 0.1117, 0.8606], ["O", "32g", 0.1023, 0.1189, 0.2134], ["O", "32g", 0.1487, 0.0239, 0.396]], "relaxed_in": "r²SCAN", "starting_structure": "a measured one from the Crystallography Open Database"}, "values": {"gap_slope_with_pressure_meV_per_GPa": 51.3, "gap_slope_with_log_volume_eV": -4.8, "least_direct_gap_slope_with_log_volume_eV": -4.8, "hydrostatic_bulk_modulus_GPa": 93.6}, "ground_state": {"method": "r²SCAN", "program": "dft", "energy_above_hull_meV_per_atom": 0, "band_gap_eV": 6.05, "magnetic_order": "none"}, "notes_on_the_results": {"notes": ["With 2% less and more volume (steps of 0.02 in ln V), and the shape and atoms relaxed, the pressure changes by +1.86 and −1.89 GPa, which is a bulk modulus of 93.6 GPa. Each 1% of volume changes a by 0.27% and c by 0.46%.", "The r²SCAN gap changes by +96 meV when squeezed and by −96 meV when stretched, so dE/d ln V is −4.80 eV and dE/dP is 51.3 meV per GPa.", "The gap stays direct, so the least direct gap has nearly the same slope."]}, "run_times": {"this_property": ["r²SCAN relaxation in a fixed cell, 5 runs (80 atoms, 32 k-points): from 35 s to 88 s (both of those: 6 steps) on 16 vCPUs, summing to 4.3 min.", "r²SCAN single point with band energies, 3 runs (80 atoms, 2×2×2 k-mesh, bands at 26 k-points): 18 to 33 s each on 16 vCPUs (AMD EPYC), summing to 76 s.", "Together these used 90 vCPU-minutes."]}}